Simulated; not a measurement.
{"formula": "Ag2BiScS4", "space_group": "P2/m", "property": "relaxed structure and formation energy", "method": {"name": "r²SCAN", "program": "dft", "known_error": "On compounds other than oxides and halides in our tests, it missed measured formation enthalpies by 0.06 eV per atom and volumes by 1.6% on average. Its competing phases and elements may have used any of our builds. Put on one zero, their energies agreed within 0.13 meV per atom in nine of ten, but about one magnetic run in fifty ended in another state."}, "notes": ["A learned potential took the relaxation's first steps, and DFT finished it. No distortion of lower symmetry was looked for, except any that an order of spins or orbitals brings, so the crystal may be unstable against one.", "The values with spin–orbit coupling rest on a further run, with no atom moved. All the others leave it out. In our tests on four compounds of Pb, formation energies lay 0.12 eV per atom below measured enthalpies on average without the coupling, and 0.03 below with it.", "The hull is built from a list of measured and predicted phases of these elements, in the same method. Most of those were relaxed by a learned potential and then loosely by DFT, which in a few left the potential's cell as it was.", "In our tests the cohesive energies of 22 transition metals missed by 0.4 eV per atom on average, and a compound carries its elements' errors in proportion.", "Without spin–orbit coupling, which lowers free atoms of Tl, Pb, Bi and Po, the cohesive energy is too high.", "A label such as Ag1 counts that element's sites, in the structure's order.", "Our list of phases has no other structure of this formula, so none was compared.", "r²SCAN puts Cu's and Ag's filled d levels too high, so such a compound's gap is typically 0.6 to 1.1 eV too narrow, and can close.", "With spin–orbit coupling a gap in r²SCAN is usually too narrow, so it needn't be nearer the real one than the gap without."], "structure": {"cell": {"a": 6.721, "b": 3.889, "c": 6.847, "beta": 110.7}, "sites": [["Ag", "1a", 0, 0, 0], ["Ag", "1f", 0, 0.5, 0.5], ["Bi", "1e", 0.5, 0.5, 0], ["Sc", "1g", 0.5, 0, 0.5], ["S", "2m", 0.2563, 0, 0.7275], ["S", "2n", 0.2668, 0.5, 0.2661]], "relaxed_in": "r²SCAN", "before_relaxation": {"source": "a calculated one from the Alexandria database", "space_group": "P2/m", "cell": {"a": 6.783, "b": 3.907, "c": 6.88, "beta": 111.47}, "sites": [["Ag", "1a", 0, 0, 0], ["Ag", "1f", 0, 0.5, 0.5], ["Bi", "1e", 0.5, 0.5, 0], ["Sc", "1g", 0.5, 0, 0.5], ["S", "2m", 0.2567, 0, 0.7235], ["S", "2n", 0.2669, 0.5, 0.2634]]}}, "values": {"formation_energy_eV_per_atom": -0.835, "energy_above_hull_meV_per_atom": 39, "cohesive_energy_eV_per_atom": 3.82, "band_gap_eV": 1.12, "gap_is_direct": false, "least_direct_gap_eV": 1.63, "density_g_per_cm3": 5.93, "volume_Å3_per_atom": 20.92, "magnetic_order": "none", "formation_energy_with_spin_orbit_eV_per_atom": -0.793, "band_gap_with_spin_orbit_eV": 0.84, "least_direct_gap_with_spin_orbit_eV": 1.33, "dimensions_of_bonding": 3, "is_polar": false, "nearest_neighbours_Å": {"Sc–S": 2.63, "Ag–S": 2.7, "Bi–S": 2.79}, "neighbours": {"Ag1": "6 S (4 at 2.83 and 2 at 2.95 Å) [AgS₆ octahedron, angles 87 to 93°]", "Ag2": "6 S (4 at 2.70 and 2 at 2.79 Å) [AgS₆ octahedron, angles 86 to 94°]", "Bi": "6 S at 2.79 Å [BiS₆ octahedron, angles 84 to 96°]", "Sc": "6 S (2 at 2.63 and 4 at 2.65 Å) [ScS₆ octahedron, angles 86 to 94°]", "S1": "1 Sc at 2.63 Å, 3 Ag (2 at 2.70 and 1 at 2.95 Å) and 2 Bi at 2.79 Å", "S2": "2 Sc at 2.65 Å, 1 Bi at 2.79 Å and 3 Ag (1 at 2.79 and 2 at 2.83 Å)"}, "shortest_distances_of_other_pairs_Å": {"Ag–Bi": 3.86, "Ag–Sc": 3.86, "Ag–Ag": 3.89, "Bi–Bi": 3.89, "Sc–Sc": 3.89, "Bi–Sc": 3.94}, "lowest_mixture_of_other_formulas": [{"formula": "AgBiS2", "space_group": "P3_121", "share_of_atoms": 0.5, "formation_energy_eV_per_atom": -0.32, "structure_is_from": "our own calculations"}, {"formula": "AgScS2", "space_group": "R3m", "share_of_atoms": 0.5, "formation_energy_eV_per_atom": -1.428, "structure_is_from": "the Materials Project"}], "energy_above_that_mixture_meV_per_atom": 39}, "notes_on_the_results": {"notes": ["Through its 6 S, Ag1 shares edges with 6 Ag, 4 Bi and 2 Sc, and corners with 6 Sc. Through its 6 S, Ag2 shares edges with 6 Ag, 2 Bi and 4 Sc, and corners with 6 Bi. Through its 6 S, Bi shares edges with 6 Ag, 2 Bi and 4 Sc, and corners with 6 Ag. Through its 6 S, Sc shares edges with 6 Ag, 4 Bi and 2 Sc, and corners with 6 Ag.", "The formation energy is relative to fcc Ag, rhombohedral Bi, hcp Sc (ferromagnetic in r²SCAN, unlike the real metal; the moments lower that metal by about 40 meV per Sc atom) and orthorhombic S₈.", "No moments survive from a start with parallel spins.", "The band gap is indirect, from the zone-boundary point k = (0, 0.5, 0) to the zone-boundary point k = (0.5, 0.5, 0). The least direct gap lies at the zone-boundary point k = (0.5, 0, −0.5). Here k is in the reciprocal axes of the conventional cell."]}, "run_times": {"relaxation_and_ground_state": ["The learned potential PET-MAD, first guess at the structure, which DFT may not use (8 atoms): 11 s on 4 vCPUs (Intel Xeon).", "r²SCAN single point, 3 runs (8 atoms): from 11 s (36 k-points) to 16 s (240 k-points) on 4 vCPUs (AMD EPYC), summing to 43 s.", "r²SCAN relaxation (8 atoms, 54 k-points, 4 steps): 12 s on 4 vCPUs (AMD EPYC).", "r²SCAN single point with band energies, 2 runs (8 atoms, 54 k-points): 14 s (bands at 72 k-points) and 22 s (bands at 125 k-points) on 4 vCPUs (AMD EPYC).", "r²SCAN+SOC single point with band energies (8 atoms, 36 k-points, bands at 12 k-points): 19 s on 4 vCPUs (AMD EPYC).", "r²SCAN+SOC single point with band energies (8 atoms, 36 k-points, with a search for the band edges over many further k-points): 10 s on 16 vCPUs (AMD EPYC).", "Together these used 11 vCPU-minutes."]}}